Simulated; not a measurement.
{"formula": "Ta3SeBr7", "space_group": "P3m1", "property": "refractive index and optical absorption", "method": {"name": "r²SCAN+rVV10 by independent particles, moved to HSE06's gap, without excitons, local fields, phonons or spin–orbit coupling", "program": "dft", "known_error": "In our tests on 54 crystals with direct gaps over 1.2 eV, it missed the refractive index measured below the gap by 3% on average, while Abbe numbers were about a quarter too high, and absorption near the edge was often only half the measured."}, "notes": ["Local fields would lower the index and the absorption most for light polarised perpendicular to its layers. In our tests on four layered semiconductors, that index less the one within the layers was 0.2 to 0.6 too high, so a large birefringence may be half the real one, and a small one many times too small or of the wrong sign.", "The onsets share the error of HSE06's gap. We have no test on such crystals, and in our tests on other compounds of early transition metals HSE06 was usually wider than the measured gap, mostly an edge of absorption, by 0.4 to 1.0 eV."], "caution": "The crystal's structure or ground state is in some doubt; see the notes after the results.", "values": {"refractive_index_at_long_wavelengths": 2.59, "electronic_permittivity": 6.73, "refractive_index_at_589_nm": 2.47, "refractive_index_at_589_nm_by_polarisation": {"across c": 2.33, "along c": 2.76}, "birefringence_at_long_wavelengths": 0.312, "birefringence_at_589_nm": 0.434, "abbe_number": null, "onset_of_direct_absorption_at_1_per_μm_eV": 1.52, "onset_above_band_gap_eV": 0.0, "onset_of_direct_absorption_at_10_per_μm_eV": 1.88, "direct_absorption_at_589_nm_per_μm": 4.6, "efficiency_of_an_ideal_solar_cell_0.5_μm_thick_by_direct_absorption_percent": 29.5}, "structure": {"cell": {"a": 7.101, "c": 6.464}, "sites": [["Ta", "3d", 0.1345, 0.8655, 0], ["Se", "1a", 0, 0, 0.2935], ["Br", "1b", "1/3", "2/3", 0.7823], ["Br", "3d", 0.5013, 0.4987, 0.2195], ["Br", "3d", 0.8307, 0.1693, 0.7383]], "relaxed_in": "r²SCAN+rVV10", "starting_structure": "a calculated one, made by putting other elements into a structure from the Materials Project or the Crystallography Open Database and relaxing it with the learned potential PET-OMat"}, "ground_state": {"method": "r²SCAN+rVV10", "program": "dft", "energy_above_hull_meV_per_atom": 0, "magnetic_order": "none"}, "notes_on_the_results": {"notes": ["Every transition is moved up by 0.58 eV, which makes the least direct gap 1.52 eV, as in HSE06. That is also its band gap.", "The transition across r²SCAN+rVV10's least direct gap, at M, is weak: its Kane energy 2|p|²/m is 0.10 eV, as a mean over polarisations (0.14 across c and 0.01 along c). The first transition at that point whose mean Kane energy is 1 eV or more lies 2.60 eV higher.", "The polarisations' onsets lie close together: their spread, from where one reaches 1 per μm to where all do, is 0.08 eV.", "Up to 9 eV, the mean ε₂, smoothed by 0.1 eV, has 7 peaks, of which the lowest in energy and the most prominent are 2.7 at 1.8 eV, 5.1 at 3.6 eV, 7.7 at 4.4 eV and 7.4 at 7.5 eV.", "Light of 589 nm lies above the direct gap, so the index there is the real part of a complex one, which we haven't tested and which can change fast with the wavelength. The mean index doesn't rise from 656 nm to 486, where it is 2.78 and 2.65, so it has no Abbe number.", "Sunlight (AM1.5G) offers 28.2 mA/cm² above the band gap of 1.52 eV, of which a film 500 nm thick on a mirror, with no reflection at its front, absorbs 26.2. With only the radiative loss of a perfect absorber with that gap, a film's efficiency would be 29.5%.", "The remaining notes are on the crystal's structure and ground state.", "At its size, the gap in r²SCAN+rVV10 is typically 20 to 40% too narrow, by our tests, and can be under half the real one."]}, "run_times": {"this_property": ["HSE06 single point with band energies (11 atoms, 80 k-points, bands at 5 k-points): 36 s on 16 vCPUs (AMD EPYC).", "r²SCAN+rVV10 single point with independent-particle optics (11 atoms, 150 k-points, 119 bands, k·p interpolation between the k-points): 61 s on 4 vCPUs (AMD EPYC).", "r²SCAN+rVV10 single point with independent-particle optics (11 atoms, 150 k-points, 1 k-point for the optics, 32 empty bands): 54 s on 4 vCPUs (AMD EPYC).", "Together these used 17 vCPU-minutes."]}}